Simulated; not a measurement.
{"film": "amorphous Y₂O₃", "guest": "In", "charge": "+1", "method": "Plane-wave PAW DFT in our DFT code, at Γ, in fixed periodic cells with one added atom of the guest. Many starts were proposed by a learned potential, and r²SCAN found every structure here, with a cutoff of 330 eV, coarse grids and a held total spin. Energies are single points at those structures, with a free spin and the program's search for lower electronic states, in r²SCAN, r²SCAN+rVV10 and PBEsol at 570 eV, and in HSE06 and DD-PBE0 at 510 eV. (The cutoffs are smooth, and the program's warnings quote their upper ends, 10% higher.) Another method may prefer another site, spin or path than r²SCAN's. DD-PBE0 is PBE0 with 1/ε∞ of exact exchange, here 0.26. A full shell with a wide gap was tested for a magnetic state only in r²SCAN. There is no spin–orbit coupling, and no thermal or zero-point term. A cell's highest filled and lowest empty Kohn–Sham levels are given where they lie at the guest, shifted for its images, which can put them outside the gap.", "cells": "The film is modelled by 6 periodic cells, with no surface, which were chosen from 12 for a low energy and a wide gap. First the learned potential PET-MAD-S 1.6 quenched them from the melt at a median rate of about 600 K/ps, with springs to keep hot anions from pairing. r²SCAN, in an earlier build of our DFT code, then aged each by keeping whichever of over 100 local disturbances lowered it, and r²SCAN+rVV10 relaxed it to zero stress. This record uses 2 of them.", "check_against_measurements": "This film and charge haven't been checked. In the method's main check, which it missed, singly charged ions' barriers in SiO₂ and As₂Se₃ were about a quarter too low. Six looser comparisons were from 56% too low to 31% too high, and four disputed or doubtful measurements were missed by factors of 2 to 9.", "known_errors": "Cells' barriers scatter by a median 21% of their mean. A missed chain leaves a barrier too high, and a missed site too low. Searched twice as hard from another seed, 11 barriers under 2.8 eV moved by a mean of 7% (37% at worst). Higher ones are usually too high: 11 moved by a mean of 12% (39% at worst), mostly downwards. The RPA, at r²SCAN's structures, differed from 113 full shells' barriers by a mean of 4%, and VASP's r²SCAN from 14 barriers by 1%. In cells four times as large, 9 barriers at charge +1 moved by a mean of 1.4%, and 3 other saddles weren't found again. Real films have rarer and deeper traps, and other defects, than a few small cells do.", "film_alone": {"atoms_in_a_cell": {"O": 63, "Y": 42}, "density_g_per_cm3": 5.17, "r²SCAN_permittivity_at_Γ_as_a_median_of_three_cells": {"static": 17.87, "optical": 3.85}, "gap_at_Γ_eV": {"r²SCAN": 4.31, "r²SCAN+rVV10": 4.23, "PBEsol": 3.71, "HSE06": 5.28, "DD-PBE0": 6.1}}, "definitions": "A cell's barrier is the highest top on the lowest chain of hops found that takes the guest from its lowest site to a site at least 10 Å away, and counts from the lowest site. The search, in r²SCAN, pulled the guest from the low sites in many directions, ran elastic bands between some of them, converged the saddles that mattered, and relaxed to both sides of each. The other methods were run only at the first site and r²SCAN's one or two highest tops, so they can miss their own highest. It's that atom's own barrier, with no field and no other defect. The charge is the whole cell's, and the barrier has no correction for its images. The film's strain energy is that of its atoms as they stand, with the guest taken away, over the untouched film. Its lasting change compares the last site with the first, each emptied and relaxed. Two of the film's atoms count as bonded up to 0.33 Å over their covalent radii's sum, unless both are Si, Ge, B or P and they share two or more N, O or C neighbours. A bond is listed as broken or made only if their distance also changes by over 0.5 Å, and a metal's contacts with metals, Si or Ge aren't listed.", "this_charge's_mean_energy_over_the_stablest_at_mid-gap_eV": {"r²SCAN": 0.0, "HSE06": 0.34}, "methods_spread_percent_of_r²SCAN's": 12, "methods_agree_on_the_cells'_order": true, "rates": {"about": "log₁₀ of the rate a second of such a move, from each method's mean barrier, with an assumed prefactor of 10¹³ a second, no field, and the film and the charge unchanged. An error of 0.2 eV is 1.5 powers of ten at 400 °C.", "100 °C": {"r²SCAN": -42.1, "r²SCAN+rVV10": -42.4, "PBEsol": -35.6, "HSE06": -40.8, "DD-PBE0": -41.2, "r²SCAN's_slowest_and_fastest_cells": [-46.2, -38.0]}, "400 °C": {"r²SCAN": -17.5, "r²SCAN+rVV10": -17.7, "PBEsol": -14.0, "HSE06": -16.8, "DD-PBE0": -17.0, "r²SCAN's_slowest_and_fastest_cells": [-19.8, -15.3]}}, "by_cell": {"cell 2": {"search": "18 paths that a learned potential proposed, 296 pulls and 12 bands met 198 sites and 68 converged saddles, in 20,503 force calls, of which the last 5,165 gained little or nothing. It had gone on from a lower site that was found after it first ended.", "barrier_eV": {"r²SCAN": 3.78, "r²SCAN+rVV10": 3.81, "PBEsol": 3.17, "HSE06": 3.55, "DD-PBE0": 3.59}, "r²SCAN": {"lowest_site": {"film's_bonds_changed": {"broken": {"Y–O": 14}, "made": {"Y–O": 15}}, "neighbours_Å": "O 2.16, O 2.31, O 2.36", "guest's_Bader_charge_e": 0.67, "cell's_moment_μB": 0, "highest_filled_level": {"over_the_film's_valence_edge_eV": 0.84, "share_on_the_guest": 0.38}, "film's_strain_energy_eV": 1.65, "atoms_within_3.6_Å_of_the_guest_xyz": "O -1.05 1.84 0.45; O 1.34 0.38 -1.84; O 2.07 0.91 0.67; Y 0.27 -1.39 -2.62; O -1.76 -0.54 -2.35; O 1.42 -2.02 1.86; O 1.61 -2.41 -1.12; Y 0.71 2.77 1.42; Y 3.05 -0.77 -0.65; Y -2.41 0.90 1.95; Y -2.97 -1.77 -0.66; Y 2.39 -0.01 2.67"}, "highest_top": {"distance_from_the_lowest_site_Å": 4.4, "film's_bonds_changed_since_then": {"broken": {"Y–O": 2}, "made": {"Y–O": 1}}, "neighbours_Å": "O 2.17, O 2.26, O 2.38, O 2.56, Y 2.81", "guest's_Bader_charge_e": 0.67, "cell's_moment_μB": 0, "highest_filled_level": {"over_the_film's_valence_edge_eV": 1.24, "share_on_the_guest": 0.34}, "film's_strain_energy_eV": 2.87}, "hops": [{"top_eV": 3.78, "neighbours_at_the_top_Å": "O 2.17, O 2.26, O 2.38, O 2.56, Y 2.81", "next_site_eV": 1.02, "neighbours_there_Å": "O 2.10, O 2.23, O 2.43, Y 3.02, Y 3.33", "guest_moves_Å": 6.9, "film's_largest_move_Å": 1.9, "lesser_sites_passed": 1}, {"top_eV": 2.9, "neighbours_at_the_top_Å": "O 2.11, O 2.31, O 2.38, Y 2.98", "next_site_eV": 2.32, "neighbours_there_Å": "O 2.10, O 2.20, O 2.26, Y 2.76, Y 3.06", "guest_moves_Å": 2.0, "film's_largest_move_Å": 0.9}, {"top_eV": 3.08, "neighbours_at_the_top_Å": "O 2.09, O 2.35, O 2.60, Y 2.75, Y 2.93", "next_site_eV": 3.05, "neighbours_there_Å": "O 2.15, O 2.29, O 2.38, Y 2.83, Y 2.91", "guest_moves_Å": 1.9, "film's_largest_move_Å": 0.6}], "film's_bonds_changed_at_the_end": {"broken": {"Y–O": 9}, "made": {"Y–O": 9}}, "lasting_change_in_the_film_eV": 0.56}}}, "run_times": ["further relaxations at one charge, in r²SCAN at the searches' cutoff, in our DFT code, 2 runs (106 atoms): 1,360 to 2,258 s each on 8 vCPUs (Intel Xeon).", "a stretch of the search for hops, in r²SCAN at the searches' cutoff, in our DFT code, 6 runs (106 atoms): 2 to 8,587 s each on 16 vCPUs (AMD EPYC 9755, Intel Xeon, Intel Xeon 6975P-C).", "searches for saddles and their ends with a learned potential, and not DFT, 6 runs (106 atoms): 607 to 853 s each on one shared H100.", "saddles from proposed paths, in r²SCAN at the searches' cutoff, in our DFT code, 2 runs (106 atoms): 4,500 to 10,937 s each on 8 vCPUs (Intel Xeon).", "single points in r²SCAN, with the search for lower states, in our DFT code, 8 runs (105 to 106 atoms): 146 to 938 s each on 8 vCPUs (AMD EPYC 9755).", "single points in r²SCAN, then r²SCAN+rVV10, then PBEsol, with the search for lower states, in our DFT code, 5 runs (106 atoms): 131 to 201 s each on 8 vCPUs (AMD EPYC 9755).", "single points in HSE06, then DD-PBE0, with the search for lower states, in our DFT code, 5 runs (106 atoms): 15 to 18 s each on one H100.", "relaxations of the film with the guest taken out, in r²SCAN at the searches' cutoff, in our DFT code, 3 runs (105 atoms): 216 to 410 s each on 4 vCPUs (AMD EPYC 9755).", "bands that could complete a lower chain, in r²SCAN at the searches' cutoff, in our DFT code (106 atoms): 45 s on one H100.", "a stretch of the search for hops, in r²SCAN at the searches' cutoff, in our DFT code, 2 runs (106 atoms): 296 to 577 s each on one H100.", "saddles from proposed paths, in r²SCAN at the searches' cutoff, in our DFT code (106 atoms): 222 s on one H100."]}